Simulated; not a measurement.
{"material": "YRh₂ on Ga₂AsP(001)", "family": "metallic compounds on III–V and II–VI semiconductors", "design": {"semiconductor": "Ga2AsP", "face": "(001)", "contact": "YRh2"}, "name": "YRh₂ on Ga₂AsP(001)", "semiconductor": "Ga2AsP", "semiconductor_face": "(001)", "contact": "YRh2", "contact_structure": "relaxed from COD 1537870", "contact_space_group": "Fd-3m", "spin": "none, so any magnetic order is left out", "terminating_element": null, "segregated_element": null, "method": "Periodic cells of alternating semiconductor and contact, each with two interfaces and its own orientation of the contact, which takes the strain. The learned potential PET-MAD chose each cell's endings and arrangement. Our DFT code then relaxed all but the semiconductor's middle in r²SCAN (PAW, 480 eV). A barrier joins r²SCAN's Fermi level to the bulk's HSE06 band edges through the electrostatic potential in that middle, with spin–orbit coupling in the valence edge. It and the interface energy are means of the cell's two interfaces. The interface energy is against the bulk semiconductor and the strained contact, whose strain energy is the learned potential's, at the chemical potentials given, which are in the middle of any range that is left free, and against the pure element for any added atoms. That with no reservoir has each cell at the potentials that favour it least, of those that the two crystals allow with the difference between the two mixed elements held as given. A relaxation has settled once its forces are under 0.12 eV/Å and the next step promises under 0.03 eV, or once they are under 0.35 eV/Å and two steps have gained under 0.03 eV.", "check_against_measurements": {"summary": "This method failed its comparison with measurements on such contacts. Against 47 published barriers of cleanly laid contacts on III–V crystals, nearly all pure metals and two on an antimony-covered face, it was 0.30 eV off (root mean square), and 0.19 eV too low on average. The difference between two contacts on one crystal was 0.22 eV off, which is worse than the 0.17 eV of predicting none, though the difference between two semiconductors under one metal did beat that. These compounds, the ordered alloys and interface energies are unchecked. So these values are this method's, and aren't known to be a real contact's.", "properties": {}}, "notes": ["arsenic's chemical potential is against its layers as r²SCAN relaxed them, which lie much further apart than in grey arsenic", "every interface is clean and at 0 K; the search lets the outer 3 to 4 Å of each crystal mix, which for a reactive metal can take up most or all of the contact, as that may be only 11 Å thick", "the search is short and can miss the lowest arrangement, and the barriers have no image lowering or band bending", "the k-mesh is shifted to leave out the zone's centre, so states at a band's very edge aren't sampled; a negative barrier means that the Fermi level lies in the band, and its size is rough", "VASP supplied the band edges' small steps from the k-mesh to the true extrema, and the spin–orbit shift", "the two mixed elements' chemical potentials differ as the energies of formation of GaAs and GaP do, or as nearly as the contact allows", "Ga₂AsP is an ordered crystal, which stands for the alloy with equal parts"], "caution": "Some of these results are doubtful; see the notes after them.", "electron_barrier_eV": 0.78, "hole_barrier_eV": 1.03, "hse06_band_gap_eV": 1.81, "interface_energy_J_per_m2": -0.03, "interface_energy_with_no_reservoir_J_per_m2": 0.9, "values_are": "means over the cells", "cells_without_a_result": 0, "barrier_standard_error_eV": 0.16, "barrier_standard_error_is": "from the difference between a cell's two interfaces", "chemical_potentials_against_the_elements_eV": {"Ga": -0.44, "As": -0.44, "P": -0.59, "Y": -1.18, "Rh": -0.59}, "cells": [{"contact_face": "(111)", "contact_strains_percent": [4.8, 0.9], "area_angstrom2": 77.2, "formula": "As24Ga45P25Rh36Y24", "electron_barrier_eV": 0.93, "hole_barrier_eV": 0.87, "interface_energy_J_per_m2": -0.13, "rough_electron_barriers_at_the_semiconductors_upper_and_lower_faces_from_the_field_in_its_middle_eV": [0.75, 1.11], "depth_of_the_deepest_atom_whose_bonding_differs_from_the_bulks_angstrom": 4.1, "k_mesh": [6, 2, 1], "largest_force_eV_per_angstrom": 0.096, "relaxation_settled": true, "thickest_mixed_layer_angstrom": 3.2, "contact_atoms": 60, "contact_atoms_over_3.6_angstrom_from_the_semiconductors": 33, "structure_from_the_learned_potential": {"lattice_angstrom": [[3.93, 3.931, 0.0], [-11.791, 7.861, 0.0], [-4.991, 3.758, 40.54]], "species": ["Rh", "Rh", "Rh", "Rh", "Rh", "Rh", "Rh", "Rh", "Rh", "Y", "Y", "P", "Y", "Rh", "Rh", "Y", "Y", "P", "P", "Ga", "Rh", "P", "P", "Y", "Y", "Ga", "Ga", "Ga", "Ga", "As", "As", "As", "As", "As", "Ga", "Ga", "Ga", "Ga", "Ga", "P", "P", "P", "P", "P", "Ga", "Ga", "Ga", "Ga", "Ga", "As", "As", "As", "As", "As", "Ga", "Ga", "Ga", "Ga", "Ga", "P", "P", "P", "P", "P", "Ga", "Ga", "Ga", "Ga", "Ga", "As", "As", "As", "As", "As", "Ga", "Ga", "Ga", "Ga", "Ga", "P", "P", "P", "P", "P", "Ga", "Ga", "Ga", "Ga", "Ga", "As", "As", "As", "As", "As", "Ga", "Ga", "Ga", "Ga", "Ga", "P", "P", "P", "P", "P", "Y", "Ga", "Y", "Ga", "Ga", "Y", "Ga", "As", "As", "As", "Ga", "As", "Y", "Y", "Rh", "Rh", "Rh", "Rh", "Rh", "Rh", "Rh", "Rh", "Rh", "Y", "Y", "Y", "Rh", "Rh", "Rh", "Y", "Y", "Y", "Rh", "Rh", "Rh", "Rh", "Rh", "Rh", "Rh", "Rh", "Rh", "Y", "Y", "Y", "Rh", "Rh", "Rh", "Y", "Y", "Y"], "cartesian_positions_angstrom": [[-9.043, 8.676, -16.984], [-1.223, 6.884, -17.006], [-7.192, 10.714, -16.844], [-2.578, 2.327, -16.987], [0.037, 1.54, -16.918], [-0.55, 4.297, -16.978], [-3.85, 7.55, -16.928], [-6.468, 8.064, -16.954], [-5.859, 5.536, -16.89], [-3.206, 5.05, -15.589], [-8.833, 6.122, -15.293], [-1.151, 2.92, -15.218], [1.681, 2.011, -14.704], [-7.521, 8.978, -14.773], [-2.184, 7.778, -14.736], [0.165, 5.55, -14.48], [-5.862, 6.765, -13.95], [-3.844, 8.474, -13.231], [-4.345, 4.292, -13.172], [-0.526, 1.74, -12.716], [-1.941, 3.776, -13.076], [-8.604, 7.999, -13.003], [1.822, 3.964, -12.747], [-7.337, 10.816, -12.401], [-2.314, 6.418, -12.079], [-0.103, 3.925, -11.279], [-4.855, 7.966, -11.092], [-7.43, 7.834, -10.922], [-3.368, 3.812, -11.019], [0.039, 1.806, -9.96], [-3.942, 5.906, -9.744], [-7.814, 9.943, -9.743], [-7.952, 5.844, -9.66], [-0.043, 5.833, -9.71], [1.934, 1.972, -8.417], [-1.839, 1.91, -8.394], [-5.946, 5.845, -8.284], [-5.962, 9.889, -8.208], [-1.998, 5.922, -8.23], [-9.83, 7.926, -6.935], [-5.888, 3.932, -6.915], [-5.895, 7.844, -6.961], [1.961, 3.916, -6.988], [-1.966, 3.894, -6.994], [-7.861, 7.862, -5.61], [-3.93, 3.931, -5.61], [-3.93, 7.862, -5.61], [0.0, 0.0, -5.61], [0.0, 3.931, -5.61], [-7.861, 9.827, -4.171], [-3.93, 5.896, -4.171], [-7.861, 5.896, -4.171], [0.0, 1.965, -4.171], [0.0, 5.896, -4.171], [-9.826, 9.827, -2.731], [-5.896, 5.896, -2.731], [-5.896, 9.827, -2.731], [-1.965, 1.965, -2.731], [-1.965, 5.896, -2.731], [-9.826, 7.862, -1.39], [-5.896, 3.931, -1.39], [-5.896, 7.862, -1.39], [1.965, 3.931, -1.39], [-1.965, 3.931, -1.39], [-7.861, 7.862, -0.048], [-3.93, 3.931, -0.048], [-3.93, 7.862, -0.048], [0.0, 0.0, -0.048], [0.0, 3.931, -0.048], [-7.861, 9.827, 1.39], [-3.93, 5.896, 1.39], [-7.861, 5.896, 1.39], [0.0, 1.965, 1.39], [0.0, 5.896, 1.39], [-9.826, 9.827, 2.83], [-5.896, 5.896, 2.83], [-5.896, 9.827, 2.83], [-1.965, 1.965, 2.83], [-1.965, 5.896, 2.83], [-9.826, 7.862, 4.172], [-5.896, 3.931, 4.172], [-5.896, 7.862, 4.172], [1.965, 3.931, 4.172], [-1.965, 3.931, 4.172], [-7.861, 7.862, 5.513], [-3.93, 3.931, 5.513], [-3.93, 7.862, 5.513], [0.0, 0.0, 5.513], [0.0, 3.931, 5.513], [-7.855, 9.82, 6.988], [-3.894, 5.907, 6.956], [-7.744, 5.865, 6.946], [-0.121, 1.951, 7.022], [-0.109, 5.925, 6.915], [-2.234, 2.25, 8.423], [-5.764, 9.711, 8.296], [-9.887, 9.62, 8.35], [-5.78, 5.779, 8.447], [-1.993, 6.025, 8.475], [-5.786, 7.735, 9.819], [-9.752, 7.682, 9.734], [-1.874, 4.117, 9.889], [-5.621, 3.948, 9.91], [1.776, 3.077, 10.435], [-0.526, 1.488, 10.562], [0.276, 5.01, 10.501], [-7.646, 9.749, 10.712], [-3.71, 8.142, 11.062], [-7.763, 6.812, 11.11], [-3.51, 3.842, 12.254], [-11.162, 7.7, 13.073], [-0.992, 5.33, 13.088], [-8.139, 8.533, 13.153], [-1.33, 1.916, 13.163], [-2.946, 7.143, 13.299], [-5.566, 5.923, 13.334], [1.568, 2.946, 13.324], [-5.033, 9.361, 13.574], [0.841, 5.542, 14.829], [-6.962, 7.406, 14.919], [-1.036, 3.56, 14.919], [-7.652, 10.073, 15.097], [-9.643, 8.089, 15.011], [-6.481, 4.775, 15.268], [-0.453, 0.854, 15.182], [-4.407, 6.785, 15.312], [-1.769, 6.136, 15.328], [-3.691, 4.117, 16.415], [1.466, 2.883, 16.616], [-5.066, 9.397, 16.795], [-1.646, 2.078, 17.152], [-8.088, 8.472, 17.148], [-2.892, 7.206, 17.397], [-0.725, 5.09, 17.775], [-11.212, 7.698, 17.764], [-5.913, 6.301, 17.812], [-0.084, 2.462, 19.295], [-6.614, 8.995, 19.3], [-5.313, 3.758, 19.458], [1.886, 4.424, 19.296], [-8.568, 7.031, 19.293], [-3.35, 5.715, 19.484], [-2.714, 3.126, 19.328], [-9.256, 9.665, 19.231], [-3.993, 8.329, 19.488], [-0.755, 5.112, 21.02], [-11.248, 7.738, 20.975], [-5.933, 6.358, 21.034], [1.466, 2.879, 21.445], [-5.16, 9.543, 21.436], [-3.81, 4.164, 21.553], [-1.646, 2.042, 21.97], [-8.196, 8.63, 21.795], [-2.958, 7.285, 22.333]]}, "structure_relaxed_in_r2scan": {"lattice_angstrom": [[3.93, 3.931, 0.0], [-11.791, 7.861, 0.0], [-5.007, 3.715, 40.555]], "species": ["Rh", "Rh", "Rh", "Rh", "Rh", "Rh", "Rh", "Rh", "Rh", "Y", "Y", "P", "Y", "Rh", "Rh", "Y", "Y", "P", "P", "Ga", "Rh", "P", "P", "Y", "Y", "Ga", "Ga", "Ga", "Ga", "As", "As", "As", "As", "As", "Ga", "Ga", "Ga", "Ga", "Ga", "P", "P", "P", "P", "P", "Ga", "Ga", "Ga", "Ga", "Ga", "As", "As", "As", "As", "As", "Ga", "Ga", "Ga", "Ga", "Ga", "P", "P", "P", "P", "P", "Ga", "Ga", "Ga", "Ga", "Ga", "As", "As", "As", "As", "As", "Ga", "Ga", "Ga", "Ga", "Ga", "P", "P", "P", "P", "P", "Ga", "Ga", "Ga", "Ga", "Ga", "As", "As", "As", "As", "As", "Ga", "Ga", "Ga", "Ga", "Ga", "P", "P", "P", "P", "P", "Y", "Ga", "Y", "Ga", "Ga", "Y", "Ga", "As", "As", "As", "Ga", "As", "Y", "Y", "Rh", "Rh", "Rh", "Rh", "Rh", "Rh", "Rh", "Rh", "Rh", "Y", "Y", "Y", "Rh", "Rh", "Rh", "Y", "Y", "Y", "Rh", "Rh", "Rh", "Rh", "Rh", "Rh", "Rh", "Rh", "Rh", "Y", "Y", "Y", "Rh", "Rh", "Rh", "Y", "Y", "Y"], "cartesian_positions_angstrom": [[-9.03, 8.677, -16.988], [-1.225, 6.94, -17.027], [-7.165, 10.713, -16.856], [-2.591, 2.396, -16.974], [0.062, 1.561, -16.868], [-0.534, 4.363, -16.937], [-3.845, 7.609, -16.943], [-6.458, 8.095, -16.995], [-5.811, 5.583, -16.932], [-3.206, 5.128, -15.529], [-8.817, 6.113, -15.23], [-1.159, 2.948, -15.231], [1.71, 1.989, -14.671], [-7.475, 8.979, -14.786], [-2.185, 7.852, -14.764], [0.198, 5.556, -14.442], [-5.942, 6.768, -13.768], [-3.848, 8.415, -13.209], [-4.364, 4.305, -13.172], [-0.631, 1.749, -12.972], [-1.99, 3.846, -13.065], [-8.552, 8.021, -12.984], [1.797, 3.922, -12.707], [-7.335, 10.975, -12.281], [-2.268, 6.454, -12.017], [-0.151, 3.859, -11.303], [-4.822, 7.954, -11.033], [-7.397, 7.824, -10.921], [-3.395, 3.833, -11.011], [0.045, 1.754, -9.986], [-3.951, 5.905, -9.708], [-7.816, 9.906, -9.707], [-7.947, 5.853, -9.629], [-0.03, 5.805, -9.744], [1.91, 1.964, -8.407], [-1.823, 1.898, -8.399], [-5.951, 5.836, -8.253], [-5.957, 9.886, -8.185], [-1.971, 5.91, -8.244], [-9.833, 7.926, -6.922], [-5.886, 3.915, -6.909], [-5.896, 7.844, -6.946], [1.962, 3.91, -6.984], [-1.964, 3.884, -6.994], [-7.861, 7.862, -5.61], [-3.93, 3.931, -5.61], [-3.93, 7.862, -5.61], [0.0, 0.0, -5.61], [0.0, 3.931, -5.61], [-7.861, 9.827, -4.171], [-3.93, 5.896, -4.171], [-7.861, 5.896, -4.171], [0.0, 1.965, -4.171], [0.0, 5.896, -4.171], [-9.826, 9.827, -2.731], [-5.896, 5.896, -2.731], [-5.896, 9.827, -2.731], [-1.965, 1.965, -2.731], [-1.965, 5.896, -2.731], [-9.826, 7.862, -1.39], [-5.896, 3.931, -1.39], [-5.896, 7.862, -1.39], [1.965, 3.931, -1.39], [-1.965, 3.931, -1.39], [-7.861, 7.862, -0.048], [-3.93, 3.931, -0.048], [-3.93, 7.862, -0.048], [0.0, 0.0, -0.048], [0.0, 3.931, -0.048], [-7.861, 9.827, 1.39], [-3.93, 5.896, 1.39], [-7.861, 5.896, 1.39], [0.0, 1.965, 1.39], [0.0, 5.896, 1.39], [-9.826, 9.827, 2.83], [-5.896, 5.896, 2.83], [-5.896, 9.827, 2.83], [-1.965, 1.965, 2.83], [-1.965, 5.896, 2.83], [-9.826, 7.862, 4.172], [-5.896, 3.931, 4.172], [-5.896, 7.862, 4.172], [1.965, 3.931, 4.172], [-1.965, 3.931, 4.172], [-7.861, 7.862, 5.513], [-3.93, 3.931, 5.513], [-3.93, 7.862, 5.513], [0.0, 0.0, 5.513], [0.0, 3.931, 5.513], [-7.865, 9.82, 6.979], [-3.904, 5.906, 6.941], [-7.751, 5.864, 6.946], [-0.105, 1.948, 6.994], [-0.108, 5.93, 6.9], [-2.198, 2.216, 8.385], [-5.786, 9.687, 8.297], [-9.887, 9.632, 8.362], [-5.789, 5.783, 8.444], [-2.004, 6.024, 8.454], [-5.81, 7.726, 9.813], [-9.744, 7.674, 9.712], [-1.801, 4.111, 9.818], [-5.632, 3.943, 9.88], [1.776, 3.051, 10.442], [-0.529, 1.468, 10.561], [0.352, 5.005, 10.425], [-7.612, 9.765, 10.75], [-3.731, 8.128, 11.062], [-7.781, 6.806, 11.135], [-3.493, 3.74, 12.116], [-11.145, 7.639, 13.117], [-1.033, 5.327, 13.142], [-8.081, 8.538, 13.187], [-1.336, 1.925, 13.178], [-2.935, 7.099, 13.3], [-5.528, 5.886, 13.384], [1.567, 2.937, 13.304], [-4.994, 9.358, 13.604], [0.862, 5.544, 14.872], [-6.962, 7.414, 15.023], [-1.021, 3.559, 14.979], [-7.622, 10.093, 15.201], [-9.62, 8.133, 15.062], [-6.472, 4.78, 15.312], [-0.434, 0.872, 15.197], [-4.396, 6.802, 15.335], [-1.721, 6.162, 15.373], [-3.678, 4.126, 16.41], [1.45, 2.912, 16.615], [-5.064, 9.381, 16.817], [-1.651, 2.061, 17.221], [-8.114, 8.474, 17.224], [-2.931, 7.189, 17.45], [-0.742, 5.107, 17.785], [-11.226, 7.712, 17.744], [-5.931, 6.29, 17.849], [-0.095, 2.467, 19.336], [-6.623, 8.976, 19.334], [-5.335, 3.753, 19.505], [1.882, 4.42, 19.316], [-8.578, 7.017, 19.336], [-3.369, 5.713, 19.521], [-2.717, 3.126, 19.362], [-9.263, 9.653, 19.273], [-3.993, 8.317, 19.511], [-0.758, 5.102, 21.018], [-11.241, 7.721, 20.968], [-5.924, 6.336, 21.109], [1.472, 2.892, 21.456], [-5.158, 9.491, 21.461], [-3.82, 4.158, 21.562], [-1.65, 2.039, 22.009], [-8.196, 8.611, 21.85], [-2.954, 7.261, 22.397]]}}, {"contact_face": "(100)", "contact_strains_percent": [4.9, 4.8], "area_angstrom2": 61.8, "formula": "As20Ga36P20Rh25Y16", "electron_barrier_eV": 0.82, "hole_barrier_eV": 0.99, "interface_energy_J_per_m2": -0.03, "rough_electron_barriers_at_the_semiconductors_upper_and_lower_faces_from_the_field_in_its_middle_eV": [0.38, 1.25], "k_mesh": [4, 4, 1], "largest_force_eV_per_angstrom": 0.078, "relaxation_settled": true, "thickest_mixed_layer_angstrom": 2.8, "contact_atoms": 41, "contact_atoms_over_3.6_angstrom_from_the_semiconductors": 17, "structure_from_the_learned_potential": {"lattice_angstrom": [[7.861, 0.0, 0.0], [0.0, 7.861, 0.0], [1.443, -3.653, 38.252]], "species": ["Rh", "Rh", "Rh", "Rh", "Y", "Y", "P", "P", "Rh", "Rh", "Rh", "Y", "Y", "P", "P", "Ga", "Ga", "Ga", "Ga", "As", "As", "As", "As", "Ga", "Ga", "Ga", "Ga", "P", "P", "P", "P", "Ga", "Ga", "Ga", "Ga", "As", "As", "As", "As", "Ga", "Ga", "Ga", "Ga", "P", "P", "P", "P", "Ga", "Ga", "Ga", "Ga", "As", "As", "As", "As", "Ga", "Ga", "Ga", "Ga", "P", "P", "P", "P", "Ga", "Ga", "Ga", "Ga", "As", "As", "As", "As", "Ga", "Ga", "Ga", "Ga", "P", "P", "P", "P", "Y", "Ga", "Ga", "Ga", "Ga", "Y", "As", "As", "Rh", "Rh", "As", "As", "Y", "Y", "Rh", "Rh", "Rh", "Rh", "Y", "Y", "Rh", "Rh", "Rh", "Rh", "Y", "Y", "Rh", "Rh", "Rh", "Rh", "Y", "Y", "Rh", "Rh", "Rh", "Rh", "Y", "Y"], "cartesian_positions_angstrom": [[5.852, 4.966, -15.676], [7.805, 2.808, -15.67], [3.879, 6.807, -15.579], [1.728, 0.886, -15.592], [2.855, 3.725, -14.924], [6.783, 7.668, -14.897], [3.45, 0.721, -14.2], [6.269, 3.376, -14.176], [7.868, 4.854, -13.57], [2.109, 6.947, -13.254], [4.82, 2.16, -13.092], [4.9, 5.646, -12.919], [0.706, 1.871, -12.795], [2.027, 4.65, -12.453], [5.954, 0.263, -12.282], [0.034, 6.843, -11.965], [3.514, 7.777, -11.308], [3.846, 3.548, -11.194], [0.15, 4.216, -10.907], [7.894, 1.949, -9.918], [4.041, 5.74, -9.832], [3.752, 1.734, -9.655], [0.023, 6.19, -9.59], [5.914, 1.934, -8.429], [2.067, 5.887, -8.328], [5.886, 5.892, -8.257], [1.819, 1.987, -8.238], [5.89, 0.021, -6.97], [5.896, 3.882, -6.992], [1.969, 7.849, -6.947], [1.964, 3.953, -6.943], [0.0, 0.0, -5.61], [7.861, 3.931, -5.61], [3.93, 7.862, -5.61], [3.93, 3.931, -5.61], [0.0, 1.965, -4.171], [0.0, 5.896, -4.171], [3.93, 1.965, -4.171], [3.93, 5.896, -4.171], [5.896, 1.965, -2.731], [5.896, 5.896, -2.731], [1.965, 1.965, -2.731], [1.965, 5.896, -2.731], [5.896, 0.0, -1.39], [5.896, 3.931, -1.39], [1.965, 7.862, -1.39], [1.965, 3.931, -1.39], [0.0, 0.0, -0.048], [7.861, 3.931, -0.048], [3.93, 7.862, -0.048], [3.93, 3.931, -0.048], [0.0, 1.965, 1.39], [0.0, 5.896, 1.39], [3.93, 1.965, 1.39], [3.93, 5.896, 1.39], [5.896, 1.965, 2.83], [5.896, 5.896, 2.83], [1.965, 1.965, 2.83], [1.965, 5.896, 2.83], [5.896, 0.0, 4.172], [5.896, 3.931, 4.172], [1.965, 7.862, 4.172], [1.965, 3.931, 4.172], [0.0, 0.0, 5.513], [7.861, 3.931, 5.513], [3.93, 7.862, 5.513], [3.93, 3.931, 5.513], [0.075, 1.961, 6.947], [-0.05, 5.901, 6.976], [3.974, 1.956, 6.972], [3.889, 5.905, 6.975], [5.968, 1.966, 8.335], [5.842, 5.967, 8.408], [2.032, 1.952, 8.409], [1.907, 5.854, 8.399], [5.828, 3.95, 9.703], [1.919, 7.814, 9.838], [1.88, 3.876, 9.862], [5.851, 0.104, 9.864], [7.792, 2.152, 11.098], [3.954, 3.164, 10.95], [7.746, 7.129, 11.105], [3.944, 0.744, 11.332], [7.04, 4.888, 11.6], [2.604, 5.837, 11.876], [4.72, 4.367, 13.156], [0.984, 0.357, 13.236], [6.958, 3.301, 13.433], [3.57, 7.701, 13.614], [5.504, 1.259, 13.875], [1.104, 4.79, 13.954], [2.544, 2.362, 14.527], [6.412, 6.276, 14.516], [3.492, 5.137, 15.153], [7.507, 1.129, 15.202], [1.471, 6.964, 15.368], [5.311, 2.98, 15.612], [0.22, 3.96, 16.478], [4.24, 0.148, 16.481], [5.27, 5.191, 17.135], [1.422, 1.151, 17.174], [3.285, 3.256, 17.242], [7.312, 7.132, 17.159], [6.213, 2.06, 18.19], [2.263, 6.008, 18.086], [7.222, 5.156, 18.947], [3.325, 1.231, 19.055], [1.335, 3.074, 19.062], [5.341, 7.08, 19.01], [0.458, 0.243, 19.874], [4.306, 4.164, 19.872], [1.315, 5.117, 20.749], [5.304, 1.15, 20.855], [7.128, 3.225, 20.739], [3.349, 6.993, 20.755], [2.439, 2.176, 21.722], [6.352, 6.103, 21.563]]}, "structure_relaxed_in_r2scan": {"lattice_angstrom": [[7.861, 0.0, 0.0], [0.0, 7.861, 0.0], [1.439, -3.663, 38.287]], "species": ["Rh", "Rh", "Rh", "Rh", "Y", "Y", "P", "P", "Rh", "Rh", "Rh", "Y", "Y", "P", "P", "Ga", "Ga", "Ga", "Ga", "As", "As", "As", "As", "Ga", "Ga", "Ga", "Ga", "P", "P", "P", "P", "Ga", "Ga", "Ga", "Ga", "As", "As", "As", "As", "Ga", "Ga", "Ga", "Ga", "P", "P", "P", "P", "Ga", "Ga", "Ga", "Ga", "As", "As", "As", "As", "Ga", "Ga", "Ga", "Ga", "P", "P", "P", "P", "Ga", "Ga", "Ga", "Ga", "As", "As", "As", "As", "Ga", "Ga", "Ga", "Ga", "P", "P", "P", "P", "Y", "Ga", "Ga", "Ga", "Ga", "Y", "As", "As", "Rh", "Rh", "As", "As", "Y", "Y", "Rh", "Rh", "Rh", "Rh", "Y", "Y", "Rh", "Rh", "Rh", "Rh", "Y", "Y", "Rh", "Rh", "Rh", "Rh", "Y", "Y", "Rh", "Rh", "Rh", "Rh", "Y", "Y"], "cartesian_positions_angstrom": [[5.775, 4.992, -15.72], [7.836, 2.838, -15.746], [3.873, 6.806, -15.598], [1.71, 0.932, -15.606], [2.844, 3.774, -14.864], [6.711, 7.698, -14.865], [3.416, 0.682, -14.21], [6.361, 3.462, -14.254], [7.827, 5.009, -13.658], [2.132, 6.938, -13.224], [4.9, 2.177, -13.327], [4.913, 5.675, -12.863], [0.633, 1.931, -12.82], [1.919, 4.607, -12.424], [5.882, 0.315, -12.256], [0.019, 6.91, -11.982], [3.456, 7.702, -11.221], [3.886, 3.394, -11.364], [0.214, 4.219, -10.797], [7.878, 1.925, -9.897], [4.021, 5.632, -9.833], [3.765, 1.726, -9.659], [0.022, 6.255, -9.588], [5.901, 1.943, -8.408], [2.067, 5.884, -8.32], [5.868, 5.899, -8.272], [1.837, 1.986, -8.248], [5.887, 0.021, -6.956], [5.898, 3.896, -6.978], [1.972, 7.853, -6.934], [1.962, 3.948, -6.934], [0.0, 0.0, -5.61], [7.861, 3.931, -5.61], [3.93, 7.862, -5.61], [3.93, 3.931, -5.61], [0.0, 1.965, -4.171], [0.0, 5.896, -4.171], [3.93, 1.965, -4.171], [3.93, 5.896, -4.171], [5.896, 1.965, -2.731], [5.896, 5.896, -2.731], [1.965, 1.965, -2.731], [1.965, 5.896, -2.731], [5.896, 0.0, -1.39], [5.896, 3.931, -1.39], [1.965, 7.862, -1.39], [1.965, 3.931, -1.39], [0.0, 0.0, -0.048], [7.861, 3.931, -0.048], [3.93, 7.862, -0.048], [3.93, 3.931, -0.048], [0.0, 1.965, 1.39], [0.0, 5.896, 1.39], [3.93, 1.965, 1.39], [3.93, 5.896, 1.39], [5.896, 1.965, 2.83], [5.896, 5.896, 2.83], [1.965, 1.965, 2.83], [1.965, 5.896, 2.83], [5.896, 0.0, 4.172], [5.896, 3.931, 4.172], [1.965, 7.862, 4.172], [1.965, 3.931, 4.172], [0.0, 0.0, 5.513], [7.861, 3.931, 5.513], [3.93, 7.862, 5.513], [3.93, 3.931, 5.513], [0.069, 1.959, 6.931], [-0.034, 5.899, 6.976], [3.965, 1.953, 6.972], [3.898, 5.902, 6.967], [5.977, 1.957, 8.344], [5.85, 5.964, 8.416], [2.011, 1.932, 8.42], [1.929, 5.845, 8.415], [5.89, 3.947, 9.683], [1.895, 7.799, 9.832], [1.922, 3.871, 9.848], [5.845, 0.091, 9.85], [7.798, 2.23, 11.162], [3.995, 3.183, 10.921], [7.715, 7.191, 11.186], [3.941, 0.747, 11.326], [6.997, 4.953, 11.679], [2.594, 5.859, 11.916], [4.667, 4.401, 13.158], [1.001, 0.427, 13.264], [6.878, 3.378, 13.5], [3.532, 7.77, 13.617], [5.508, 1.302, 13.901], [1.076, 4.829, 13.953], [2.551, 2.428, 14.545], [6.353, 6.319, 14.538], [3.474, 5.142, 15.195], [7.484, 1.145, 15.253], [1.41, 6.965, 15.368], [5.281, 2.992, 15.696], [0.189, 3.992, 16.471], [4.219, 0.201, 16.491], [5.29, 5.243, 17.168], [1.446, 1.193, 17.195], [3.232, 3.291, 17.302], [7.302, 7.131, 17.19], [6.224, 2.064, 18.184], [2.265, 6.009, 18.07], [7.211, 5.172, 18.98], [3.302, 1.265, 19.09], [1.282, 3.098, 19.073], [5.322, 7.114, 19.021], [0.471, 0.262, 19.878], [4.306, 4.184, 19.903], [1.306, 5.115, 20.758], [5.271, 1.159, 20.846], [7.118, 3.249, 20.753], [3.353, 7.003, 20.75], [2.422, 2.219, 21.79], [6.347, 6.148, 21.638]]}}, {"contact_face": "(311)", "contact_strains_percent": [4.8, -5.2], "area_angstrom2": 46.3, "formula": "As12Ga25P12Rh22Y16", "electron_barrier_eV": 0.59, "hole_barrier_eV": 1.21, "interface_energy_J_per_m2": 0.09, "rough_electron_barriers_at_the_semiconductors_upper_and_lower_faces_from_the_field_in_its_middle_eV": [0.48, 0.7], "depth_of_the_deepest_atom_whose_bonding_differs_from_the_bulks_angstrom": 4.4, "k_mesh": [6, 4, 1], "largest_force_eV_per_angstrom": 0.053, "relaxation_settled": true, "thickest_mixed_layer_angstrom": 3.4, "contact_atoms": 38, "contact_atoms_over_3.6_angstrom_from_the_semiconductors": 19, "structure_from_the_learned_potential": {"lattice_angstrom": [[3.93, 3.931, 0.0], [-7.861, 3.931, 0.0], [-2.273, -0.427, 37.422]], "species": ["Y", "Rh", "Rh", "Rh", "Y", "Rh", "Y", "Ga", "Rh", "Rh", "Ga", "Y", "As", "As", "As", "Y", "Y", "Ga", "Ga", "Ga", "P", "P", "P", "Ga", "Ga", "Ga", "As", "As", "As", "Ga", "Ga", "Ga", "P", "P", "P", "Ga", "Ga", "Ga", "As", "As", "As", "Ga", "Ga", "Ga", "P", "P", "P", "Ga", "Ga", "Ga", "As", "As", "As", "Ga", "Ga", "Ga", "P", "Y", "P", "Y", "P", "Ga", "Rh", "Y", "Ga", "Rh", "Rh", "Y", "Rh", "Rh", "Rh", "Rh", "Y", "Y", "Rh", "Y", "Rh", "Rh", "Rh", "Y", "Rh", "Y", "Rh", "Rh", "Rh", "Y", "Rh"], "cartesian_positions_angstrom": [[-0.335, 5.42, -15.275], [0.434, 2.694, -15.197], [-1.445, 0.816, -15.181], [-3.489, 4.717, -15.236], [-6.527, 3.848, -15.111], [-1.846, 3.106, -14.041], [-5.218, 6.56, -13.314], [-4.049, 3.599, -13.036], [-2.399, 5.546, -12.908], [-0.244, 1.454, -12.749], [-6.354, 3.9, -12.137], [-0.505, 4.097, -11.591], [-2.373, 2.077, -10.788], [1.477, 2.067, -10.649], [-2.445, 6.014, -10.316], [3.342, 4.07, -9.754], [-4.314, 4.031, -9.781], [-2.672, 1.942, -8.259], [-1.329, 5.779, -8.035], [0.846, 2.033, -8.079], [-5.86, 3.947, -7.042], [1.964, 3.922, -7.063], [-1.997, 3.841, -6.957], [-3.93, 3.931, -5.61], [0.0, 0.0, -5.61], [0.0, 3.931, -5.61], [-3.93, 5.896, -4.171], [0.0, 1.965, -4.171], [0.0, 5.896, -4.171], [-5.896, 5.896, -2.731], [-1.965, 1.965, -2.731], [-1.965, 5.896, -2.731], [-5.896, 3.931, -1.39], [1.965, 3.931, -1.39], [-1.965, 3.931, -1.39], [-3.93, 3.931, -0.048], [0.0, 0.0, -0.048], [0.0, 3.931, -0.048], [-3.93, 5.896, 1.39], [0.0, 1.965, 1.39], [0.0, 5.896, 1.39], [-5.896, 5.896, 2.83], [-1.965, 1.965, 2.83], [-1.965, 5.896, 2.83], [-5.896, 3.931, 4.172], [1.965, 3.931, 4.172], [-1.965, 3.931, 4.172], [-3.93, 3.931, 5.513], [0.0, 0.0, 5.513], [0.0, 3.931, 5.513], [-4.062, 5.889, 6.91], [0.052, 1.94, 7.178], [0.148, 5.912, 6.926], [-1.963, 3.012, 8.318], [-1.989, 5.514, 7.959], [-5.716, 5.537, 8.679], [-5.953, 3.266, 9.612], [-0.375, 0.819, 10.143], [-2.205, 2.791, 10.702], [-4.274, 1.038, 10.329], [1.754, 2.74, 10.864], [-5.245, 3.497, 11.861], [-3.006, 3.33, 12.914], [-3.807, 6.056, 12.742], [-0.597, 2.963, 12.454], [1.066, 1.315, 12.795], [-0.971, 5.253, 13.176], [-2.082, 0.548, 13.467], [-5.272, 3.69, 14.329], [2.252, 2.137, 15.298], [-3.558, 2.168, 15.371], [0.242, 0.158, 15.249], [-2.776, 5.172, 15.699], [-0.544, 2.964, 15.312], [-2.032, 0.494, 16.56], [-5.23, 3.707, 17.333], [-2.375, 2.849, 17.694], [-4.307, 6.748, 17.578], [-0.428, 4.846, 17.664], [0.485, 1.947, 18.044], [-2.742, 5.154, 18.855], [-2.019, 0.53, 19.567], [-7.021, 3.555, 19.912], [-1.115, 3.601, 19.983], [-5.053, 5.527, 19.908], [-4.209, 2.693, 20.29], [0.485, 1.965, 21.061]]}, "structure_relaxed_in_r2scan": {"lattice_angstrom": [[3.93, 3.931, 0.0], [-7.861, 3.931, 0.0], [-2.468, -0.357, 37.641]], "species": ["Y", "Rh", "Rh", "Rh", "Y", "Rh", "Y", "Ga", "Rh", "Rh", "Ga", "Y", "As", "As", "As", "Y", "Y", "Ga", "Ga", "Ga", "P", "P", "P", "Ga", "Ga", "Ga", "As", "As", "As", "Ga", "Ga", "Ga", "P", "P", "P", "Ga", "Ga", "Ga", "As", "As", "As", "Ga", "Ga", "Ga", "P", "P", "P", "Ga", "Ga", "Ga", "As", "As", "As", "Ga", "Ga", "Ga", "P", "Y", "P", "Y", "P", "Ga", "Rh", "Y", "Ga", "Rh", "Rh", "Y", "Rh", "Rh", "Rh", "Rh", "Y", "Y", "Rh", "Y", "Rh", "Rh", "Rh", "Y", "Rh", "Y", "Rh", "Rh", "Rh", "Y", "Rh"], "cartesian_positions_angstrom": [[-0.048, 5.356, -15.369], [0.68, 2.634, -15.455], [-1.206, 0.748, -15.408], [-3.412, 4.503, -15.423], [-6.313, 3.754, -15.264], [-1.6, 3.048, -14.2], [-5.031, 6.494, -13.456], [-3.806, 3.482, -13.077], [-2.079, 5.598, -13.412], [0.08, 1.396, -13.051], [-6.142, 3.765, -12.185], [-0.667, 4.026, -11.609], [-2.614, 2.124, -10.677], [1.446, 2.142, -10.842], [-2.492, 6.044, -10.259], [3.302, 4.23, -10.011], [-4.418, 4.129, -9.723], [-2.808, 1.95, -8.18], [-1.46, 5.858, -7.972], [0.799, 2.036, -8.122], [-5.861, 4.026, -6.957], [1.935, 3.921, -7.082], [-2.0, 3.85, -6.925], [-3.93, 3.931, -5.61], [0.0, 0.0, -5.61], [0.0, 3.931, -5.61], [-3.93, 5.896, -4.171], [0.0, 1.965, -4.171], [0.0, 5.896, -4.171], [-5.896, 5.896, -2.731], [-1.965, 1.965, -2.731], [-1.965, 5.896, -2.731], [-5.896, 3.931, -1.39], [1.965, 3.931, -1.39], [-1.965, 3.931, -1.39], [-3.93, 3.931, -0.048], [0.0, 0.0, -0.048], [0.0, 3.931, -0.048], [-3.93, 5.896, 1.39], [0.0, 1.965, 1.39], [0.0, 5.896, 1.39], [-5.896, 5.896, 2.83], [-1.965, 1.965, 2.83], [-1.965, 5.896, 2.83], [-5.896, 3.931, 4.172], [1.965, 3.931, 4.172], [-1.965, 3.931, 4.172], [-3.93, 3.931, 5.513], [0.0, 0.0, 5.513], [0.0, 3.931, 5.513], [-4.053, 5.885, 6.901], [0.057, 1.948, 7.141], [0.165, 5.922, 6.909], [-1.956, 3.016, 8.315], [-1.968, 5.516, 7.95], [-5.718, 5.545, 8.672], [-5.961, 3.28, 9.588], [-0.374, 0.859, 10.205], [-2.221, 2.84, 10.69], [-4.278, 1.052, 10.391], [1.742, 2.764, 10.864], [-5.342, 3.466, 11.87], [-3.065, 3.308, 12.896], [-3.879, 5.999, 12.719], [-0.65, 2.967, 12.492], [1.047, 1.33, 12.803], [-1.006, 5.266, 13.216], [-2.104, 0.526, 13.53], [-5.294, 3.681, 14.362], [2.243, 2.136, 15.341], [-3.552, 2.157, 15.43], [0.219, 0.125, 15.31], [-2.77, 5.155, 15.678], [-0.547, 2.923, 15.307], [-2.016, 0.488, 16.641], [-5.218, 3.678, 17.33], [-2.383, 2.847, 17.723], [-4.308, 6.698, 17.612], [-0.434, 4.808, 17.658], [0.489, 1.93, 18.076], [-2.714, 5.157, 18.871], [-2.008, 0.511, 19.592], [-7.041, 3.538, 19.908], [-1.088, 3.609, 19.981], [-5.038, 5.487, 19.934], [-4.187, 2.716, 20.332], [0.539, 1.976, 21.072]]}}], "notes_on_the_results": {"notes": ["in cells 1 and 2 the two interfaces together are rich in the semiconductor's anions, as the search could choose among a face's endings and add atoms; a real contact with fewer to draw on could have another barrier", "in all of its cells the two crystals have mixed, so the interface isn't abrupt: the barrier there is that of the mixed layer found, and not of the contact's own crystal and face, and the interface energy includes the heat of that reaction, as far as this thin cell and short search let it go", "the search could add or remove atoms at the chemical potentials given, as if from a reservoir, and the interface energy includes what that gained; had the two crystals been their only source, with pure elements left over or the alloy's proportions shifted, the same cells would give 0.90 J/m², or less if those elements reacted in turn", "along (001) this ordered alloy is a stack of pure planes, and the search tried only three of each face's four endings, so which parent compound's layer meets the contact, and a surplus of up to a plane, may come from that limit or from only a slight preference"]}, "run_times": ["structure search with the learned potential PET-MAD, 3 runs (87 to 154 atoms): 446 to 820 s each on 16 vCPUs (AMD EPYC).", "r²SCAN relaxation in our DFT code, 3 runs (87 to 154 atoms): 203 to 672 s each on 16 vCPUs (AMD EPYC, Intel Xeon).", "r²SCAN single point in our DFT code (154 atoms): 1,411 s on 16 vCPUs (Intel Xeon).", "r²SCAN single point in our DFT code, 2 runs (87 to 117 atoms): 110 to 155 s each on 16 vCPUs (AMD EPYC)."]}